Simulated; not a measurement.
{"series": "A free film of monoclinic (P2₁/c) Hf0.5Zr0.5O2 with (-111) faces, with its lattice free, bare", "what_changes": "the thickness", "about": "These values are gathered from the members' own records, and the series may have further members that aren't given here. A pair of members is compared in the methods that have both. The methods disagree on it if two put it in opposite orders, each by more than any stated margin, and it's otherwise too close to tell if one is within that margin. Signs are counted likewise. A percentage is null where the mean size is within the margin. Agreement between methods doesn't show that they're right.", "quantities": [{"quantity": "the mean surface energy of its two faces, in J/m²", "methods_and_checks": ["Single points, in VASP unless another code is named, on r²SCAN+rVV10 structures that the learned potential PET-MAD searched, at 0 K with static nuclei. One-shot HSE06 is HSE06's energy and levels on r²SCAN+rVV10's orbitals, without self-consistency. r²SCAN+rVV10's bare surface energies, as means over Wulff shapes, against 17 measured on oxides, nearly all by calorimetry on powders: 28% off on average (our mark is 25%), and 7 are too large in size; the changes between them are 79% off (mark 50%), and 37 of 49 go the right way. This missed our marks. The measurements disagree too: monoclinic ZrO2 has 3.45 J/m² by its heat of solution (Radha et al., 2009), and 1.93 by that of adsorbing water (Drazin and Castro, 2015). r²SCAN+rVV10's shifts of the outer atoms, against 18 from diffraction on TiO2, Al2O3, MgO and ZnO: 64% off on average (our mark is 40%), and 12 are too large in size; 16 of 18 have the right sign. This missed our marks. A search with twice the effort, from another seed, found a lower form, by over 0.02 J/m², in 0 of 40 bare films that keep their phase. The largest gain was 0.00 J/m², or 0% of their mean surface energy. The records give the forms so found, but a film with no such start may have missed as much."], "members": [{"member": "2 layers", "r²SCAN+rVV10": 1.304, "r²SCAN": 1.104, "PBEsol": 1.023, "LDA": 1.194, "one-shot HSE06": 0.979, "HSE06": 0.977}, {"member": "3 layers", "r²SCAN+rVV10": 1.377, "r²SCAN": 1.162, "PBEsol": 1.07, "LDA": 1.243, "one-shot HSE06": 1.034, "HSE06": 1.032}, {"member": "5 layers", "r²SCAN+rVV10": 1.399, "r²SCAN": 1.181, "PBEsol": 1.087, "LDA": 1.258, "one-shot HSE06": 1.055}, {"member": "8 layers", "r²SCAN+rVV10": 1.409, "r²SCAN": 1.19, "PBEsol": 1.096, "LDA": 1.267, "one-shot HSE06": 1.067}], "agreement": {"margin": 0.02, "all methods": {"on_each_member's_sign": {"agree": 4, "disagree": 0}, "on_each_pair's_order": {"agree": 4, "disagree": 0, "too_close_to_tell": 2}}, "r²SCAN against r²SCAN+rVV10": {"on_each_member's_sign": {"agree": 4, "disagree": 0}, "on_each_pair's_order": {"agree": 4, "disagree": 0, "too_close_to_tell": 2}, "mean_difference": -0.213, "mean_absolute_difference_as_percent_of_the_mean_size": 15.5, "mean_absolute_difference_in_changes_between_members_as_percent_of_their_mean_size": 17.8}, "PBEsol against r²SCAN+rVV10": {"on_each_member's_sign": {"agree": 4, "disagree": 0}, "on_each_pair's_order": {"agree": 4, "disagree": 0, "too_close_to_tell": 2}, "mean_difference": -0.303, "mean_absolute_difference_as_percent_of_the_mean_size": 22.1, "mean_absolute_difference_in_changes_between_members_as_percent_of_their_mean_size": 30.0}, "LDA against r²SCAN+rVV10": {"on_each_member's_sign": {"agree": 4, "disagree": 0}, "on_each_pair's_order": {"agree": 4, "disagree": 0, "too_close_to_tell": 2}, "mean_difference": -0.132, "mean_absolute_difference_as_percent_of_the_mean_size": 9.6, "mean_absolute_difference_in_changes_between_members_as_percent_of_their_mean_size": 30.6}, "one-shot HSE06 against r²SCAN+rVV10": {"on_each_member's_sign": {"agree": 4, "disagree": 0}, "on_each_pair's_order": {"agree": 5, "disagree": 0, "too_close_to_tell": 1}, "mean_difference": -0.339, "mean_absolute_difference_as_percent_of_the_mean_size": 24.7, "mean_absolute_difference_in_changes_between_members_as_percent_of_their_mean_size": 17.2}, "HSE06 against r²SCAN+rVV10": {"on_each_member's_sign": {"agree": 2, "disagree": 0}, "on_each_pair's_order": {"agree": 1, "disagree": 0}, "mean_difference": -0.336, "mean_absolute_difference_as_percent_of_the_mean_size": 25.1, "mean_absolute_difference_in_changes_between_members_as_percent_of_their_mean_size": 24.7}}}, {"quantity": "the film's energy over the compound's usual crystal, in meV per cation", "methods_and_checks": ["Single points, in VASP unless another code is named, on r²SCAN+rVV10 structures that the learned potential PET-MAD searched, at 0 K with static nuclei. One-shot HSE06 is HSE06's energy and levels on r²SCAN+rVV10's orbitals, without self-consistency. r²SCAN+rVV10's bare surface energies, as means over Wulff shapes, against 17 measured on oxides, nearly all by calorimetry on powders: 28% off on average (our mark is 25%), and 7 are too large in size; the changes between them are 79% off (mark 50%), and 37 of 49 go the right way. This missed our marks. The measurements disagree too: monoclinic ZrO2 has 3.45 J/m² by its heat of solution (Radha et al., 2009), and 1.93 by that of adsorbing water (Drazin and Castro, 2015). r²SCAN+rVV10's shifts of the outer atoms, against 18 from diffraction on TiO2, Al2O3, MgO and ZnO: 64% off on average (our mark is 40%), and 12 are too large in size; 16 of 18 have the right sign. This missed our marks. A search with twice the effort, from another seed, found a lower form, by over 0.02 J/m², in 0 of 40 bare films that keep their phase. The largest gain was 0.00 J/m², or 0% of their mean surface energy. The records give the forms so found, but a film with no such start may have missed as much."], "members": [{"member": "2 layers", "r²SCAN+rVV10": 894.8, "r²SCAN": 757.4, "PBEsol": 701.8, "LDA": 819.4, "one-shot HSE06": 671.4, "HSE06": 670.3}, {"member": "3 layers", "r²SCAN+rVV10": 629.9, "r²SCAN": 531.5, "PBEsol": 489.4, "LDA": 568.3, "one-shot HSE06": 473.0, "HSE06": 471.9}, {"member": "5 layers", "r²SCAN+rVV10": 383.8, "r²SCAN": 324.0, "PBEsol": 298.2, "LDA": 345.2, "one-shot HSE06": 289.6}, {"member": "8 layers", "r²SCAN+rVV10": 241.7, "r²SCAN": 204.2, "PBEsol": 188.0, "LDA": 217.3, "one-shot HSE06": 183.0}], "agreement": {"margin": 7.0, "all methods": {"on_each_member's_sign": {"agree": 4, "disagree": 0}, "on_each_pair's_order": {"agree": 6, "disagree": 0}}, "r²SCAN against r²SCAN+rVV10": {"on_each_member's_sign": {"agree": 4, "disagree": 0}, "on_each_pair's_order": {"agree": 6, "disagree": 0}, "mean_difference": -83.3, "mean_absolute_difference_as_percent_of_the_mean_size": 15.5, "mean_absolute_difference_in_changes_between_members_as_percent_of_their_mean_size": 15.3}, "PBEsol against r²SCAN+rVV10": {"on_each_member's_sign": {"agree": 4, "disagree": 0}, "on_each_pair's_order": {"agree": 6, "disagree": 0}, "mean_difference": -118.0, "mean_absolute_difference_as_percent_of_the_mean_size": 22.0, "mean_absolute_difference_in_changes_between_members_as_percent_of_their_mean_size": 21.4}, "LDA against r²SCAN+rVV10": {"on_each_member's_sign": {"agree": 4, "disagree": 0}, "on_each_pair's_order": {"agree": 6, "disagree": 0}, "mean_difference": -50.0, "mean_absolute_difference_as_percent_of_the_mean_size": 9.3, "mean_absolute_difference_in_changes_between_members_as_percent_of_their_mean_size": 8.0}, "one-shot HSE06 against r²SCAN+rVV10": {"on_each_member's_sign": {"agree": 4, "disagree": 0}, "on_each_pair's_order": {"agree": 6, "disagree": 0}, "mean_difference": -133.0, "mean_absolute_difference_as_percent_of_the_mean_size": 24.8, "mean_absolute_difference_in_changes_between_members_as_percent_of_their_mean_size": 25.2}, "HSE06 against r²SCAN+rVV10": {"on_each_member's_sign": {"agree": 2, "disagree": 0}, "on_each_pair's_order": {"agree": 1, "disagree": 0}, "mean_difference": -191.0, "mean_absolute_difference_as_percent_of_the_mean_size": 25.1, "mean_absolute_difference_in_changes_between_members_as_percent_of_their_mean_size": 25.1}}}, {"quantity": "the film's gap, in eV", "methods_and_checks": ["Single points, in VASP unless another code is named, on r²SCAN+rVV10 structures that the learned potential PET-MAD searched, at 0 K with static nuclei. One-shot HSE06 is HSE06's energy and levels on r²SCAN+rVV10's orbitals, without self-consistency. The crystals' ionisation energies in HSE06, one-shot or self-consistent, against 9 from photoemission on oxides and GaN: 7% off on average (our mark is 10%), and 3 are too large in size; the changes between them are 71% off (mark 50%), and 24 of 27 go the right way. This missed our marks. A search with twice the effort, from another seed, found a lower form, by over 0.02 J/m², in 0 of 40 bare films that keep their phase. The largest gain was 0.00 J/m², or 0% of their mean surface energy. The records give the forms so found, but a film with no such start may have missed as much. One-shot gaps are wider than self-consistent ones by 10% in TiO2, 32% in CeO2, and within 5% of them in our other compounds that had both."], "members": [{"member": "2 layers", "r²SCAN+rVV10": 4.62, "one-shot HSE06": 5.84, "HSE06": 5.73}, {"member": "3 layers", "r²SCAN+rVV10": 4.13, "one-shot HSE06": 5.33, "HSE06": 5.23}, {"member": "5 layers", "r²SCAN+rVV10": 3.96, "one-shot HSE06": 5.16}, {"member": "8 layers", "r²SCAN+rVV10": 3.89, "one-shot HSE06": 5.09}], "agreement": {"margin": 0.05, "all methods": {"on_each_member's_sign": {"agree": 4, "disagree": 0}, "on_each_pair's_order": {"agree": 6, "disagree": 0}}, "one-shot HSE06 against r²SCAN+rVV10": {"on_each_member's_sign": {"agree": 4, "disagree": 0}, "on_each_pair's_order": {"agree": 6, "disagree": 0}, "mean_difference": 1.21, "mean_absolute_difference_as_percent_of_the_mean_size": 29.0, "mean_absolute_difference_in_changes_between_members_as_percent_of_their_mean_size": 2.5}, "HSE06 against r²SCAN+rVV10": {"on_each_member's_sign": {"agree": 2, "disagree": 0}, "on_each_pair's_order": {"agree": 1, "disagree": 0}, "mean_difference": 1.11, "mean_absolute_difference_as_percent_of_the_mean_size": 25.3, "mean_absolute_difference_in_changes_between_members_as_percent_of_their_mean_size": 2.0}}}, {"quantity": "the crystal's ionisation energy through the film's faces, as their mean, in eV", "methods_and_checks": ["Single points, in VASP unless another code is named, on r²SCAN+rVV10 structures that the learned potential PET-MAD searched, at 0 K with static nuclei. One-shot HSE06 is HSE06's energy and levels on r²SCAN+rVV10's orbitals, without self-consistency. The crystals' ionisation energies in HSE06, one-shot or self-consistent, against 9 from photoemission on oxides and GaN: 7% off on average (our mark is 10%), and 3 are too large in size; the changes between them are 71% off (mark 50%), and 24 of 27 go the right way. This missed our marks. A search with twice the effort, from another seed, found a lower form, by over 0.02 J/m², in 0 of 40 bare films that keep their phase. The largest gain was 0.00 J/m², or 0% of their mean surface energy. The records give the forms so found, but a film with no such start may have missed as much. One-shot gaps are wider than self-consistent ones by 10% in TiO2, 32% in CeO2, and within 5% of them in our other compounds that had both."], "members": [{"member": "2 layers", "r²SCAN+rVV10": 7.17, "one-shot HSE06": 7.9, "HSE06": 7.87}, {"member": "3 layers", "r²SCAN+rVV10": 7.2, "one-shot HSE06": 7.93, "HSE06": 7.9}, {"member": "5 layers", "r²SCAN+rVV10": 7.21, "one-shot HSE06": 7.94}, {"member": "8 layers", "r²SCAN+rVV10": 7.22, "one-shot HSE06": 7.95}], "agreement": {"margin": 0.05, "all methods": {"on_each_member's_sign": {"agree": 4, "disagree": 0}, "on_each_pair's_order": {"agree": 0, "disagree": 0, "too_close_to_tell": 6}}, "one-shot HSE06 against r²SCAN+rVV10": {"on_each_member's_sign": {"agree": 4, "disagree": 0}, "on_each_pair's_order": {"agree": 0, "disagree": 0, "too_close_to_tell": 6}, "mean_difference": 0.73, "mean_absolute_difference_as_percent_of_the_mean_size": 10.1, "mean_absolute_difference_in_changes_between_members_as_percent_of_their_mean_size": null}, "HSE06 against r²SCAN+rVV10": {"on_each_member's_sign": {"agree": 2, "disagree": 0}, "on_each_pair's_order": {"agree": 0, "disagree": 0, "too_close_to_tell": 1}, "mean_difference": 0.7, "mean_absolute_difference_as_percent_of_the_mean_size": 9.7, "mean_absolute_difference_in_changes_between_members_as_percent_of_their_mean_size": null}}}, {"quantity": "the mean strain of the free lattice, in per cent", "methods_and_checks": ["Single points, in VASP unless another code is named, on r²SCAN+rVV10 structures that the learned potential PET-MAD searched, at 0 K with static nuclei. One-shot HSE06 is HSE06's energy and levels on r²SCAN+rVV10's orbitals, without self-consistency. It hasn't been checked against measurements. A search with twice the effort, from another seed, found a lower form, by over 0.02 J/m², in 0 of 40 bare films that keep their phase. The largest gain was 0.00 J/m², or 0% of their mean surface energy. The records give the forms so found, but a film with no such start may have missed as much."], "members": [{"member": "2 layers", "r²SCAN+rVV10": -2.8}, {"member": "3 layers", "r²SCAN+rVV10": -1.41}, {"member": "5 layers", "r²SCAN+rVV10": -0.89}, {"member": "8 layers", "r²SCAN+rVV10": -0.58}]}]}